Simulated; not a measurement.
{"formula": "Ca6MgIn", "space_group": "I4/mmm", "property": "relaxed structure and formation energy", "method": {"name": "r²SCAN", "program": "dft", "known_error": "On alloys and other crystals with few anions or none in our tests, it missed measured formation enthalpies by 0.05 eV per atom and volumes by 1.5% on average. Its competing phases and elements may have used any of our builds. Put on one zero, their energies agreed within 0.13 meV per atom in nine of ten, but about one magnetic run in fifty ended in another state."}, "notes": ["A learned potential took the relaxation's first steps, and DFT finished it. No distortion of lower symmetry was looked for, except any that an order of spins or orbitals brings, so the crystal may be unstable against one.", "The hull is built from a list of measured and predicted phases of these elements, in the same method. Most of those were relaxed by a learned potential and then loosely by DFT, which in a few left the potential's cell as it was.", "The states at the Fermi level are averaged over about 0.1 eV.", "A label such as Ca1 counts that element's sites, in the structure's order.", "The formation energy is relative to fcc Ca, hcp Mg and tetragonal In.", "Our list of phases has no other structure of this formula, so none was compared."], "values": {"formation_energy_eV_per_atom": -0.178, "energy_above_hull_meV_per_atom": 41, "cohesive_energy_eV_per_atom": 2.25, "band_gap_eV": 0.0, "states_at_fermi_level_per_eV_per_atom": 0.77, "unenhanced_sommerfeld_coefficient_mJ_per_K2_per_mol_of_atoms": 1.83, "density_g_per_cm3": 2.18, "volume_Å3_per_atom": 36.14, "magnetic_order": "none", "dimensions_of_bonding": 3, "is_polar": false, "nearest_neighbours_Å": {"Ca–In": 3.36, "Ca–Mg": 3.36, "Ca–Ca": 3.87}, "neighbours": {"Ca1": "12 Ca (4 at 3.88, 4 at 3.95 and 4 at 3.99 Å) [cuboctahedron]", "Ca2": "2 Mg at 3.36 Å, 2 In at 3.36 Å and 9 Ca at 3.87 to 3.99 Å", "Mg": "8 Ca at 3.36 Å [cube]", "In": "8 Ca at 3.36 Å [cube]"}, "shortest_distances_of_other_pairs_Å": {"Mg–In": 3.88}, "lowest_mixture_of_other_formulas": [{"formula": "Ca8In3", "space_group": "P-1", "share_of_atoms": 0.458, "formation_energy_eV_per_atom": -0.423, "structure_is_from": "the Materials Project"}, {"formula": "Ca", "share_of_atoms": 0.354}, {"formula": "CaMg2", "space_group": "P6_3/mmc", "share_of_atoms": 0.188, "formation_energy_eV_per_atom": -0.131, "structure_is_from": "the Materials Project"}], "energy_above_that_mixture_meV_per_atom": 41}, "structure": {"cell": {"a": 5.486, "c": 19.216}, "sites": [["Ca", "4e", 0, 0, 0.2488], ["Ca", "8g", 0, 0.5, 0.1007], ["Mg", "2a", 0, 0, 0], ["In", "2b", 0, 0, 0.5]], "relaxed_in": "r²SCAN", "before_relaxation": {"source": "a calculated one from the Alexandria database", "space_group": "I4/mmm", "cell": {"a": 5.514, "c": 18.826}, "sites": [["Ca", "4e", 0, 0, 0.2491], ["Ca", "8g", 0, 0.5, 0.1017], ["Mg", "2a", 0, 0, 0], ["In", "2b", 0, 0, 0.5]]}}, "notes_on_the_results": {"notes": ["The relaxed crystal is itself among the listed phases, one from Alexandria.", "No lower state came from starting with parallel or opposed spins."]}, "run_times": {"relaxation_and_ground_state": ["The learned potential PET-MAD, first guess at the structure, which DFT may not use (8 atoms): 12 s on 4 vCPUs (AMD EPYC).", "r²SCAN single point, 7 runs: from 5 s (8 atoms, 147 k-points, light settings) to 22 s (16 atoms, 64 k-points, spin-polarised, light settings) on 4 vCPUs (AMD EPYC), summing to 98 s.", "r²SCAN single point (16 atoms, 64 k-points, spin-polarised, light settings): 25 s on 16 vCPUs (AMD EPYC).", "r²SCAN relaxation (8 atoms, 147 k-points, 5 steps): 24 s on 4 vCPUs (AMD EPYC).", "r²SCAN relaxation (8 atoms, 392 k-points, 5 steps): 20 s on 16 vCPUs (AMD EPYC).", "r²SCAN single point with band energies (8 atoms, 147 k-points, bands at 87 k-points): 10 s on 16 vCPUs (AMD EPYC).", "Together these used 24 vCPU-minutes."]}}